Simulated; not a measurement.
{"formula": "Ti2Rh5Ir", "space_group": "Pbam", "property": "Bader charges", "method": {"name": "r²SCAN, with Bader's analysis of the density", "program": "our DFT code", "known_error": "In our tests on over 100 crystals, our DFT code's and VASP's mean charges of an element differed by 0.01 e in the median, and by about 0.3 e at most, in perchlorates, where our DFT code's match a calculation with all the electrons."}, "notes": ["A Bader charge is not an oxidation state: in a salt it's usually smaller, and in an alloy it also counts how the atoms share the space.", "Our own script averages the atoms' charges, and gives any maximum of the density on a bond between two like atoms of a non-metal or metalloid to those atoms.", "Electrons between the atoms, as in an electride, count as an atom's unless the density has a maximum there.", "The values leave out spin–orbit coupling."], "structure": {"cell": {"a": 5.412, "b": 10.826, "c": 3.823}, "sites": [["Ti", "4g", 0.2493, 0.3752, 0], ["Rh", "2b", 0, 0, 0.5], ["Rh", "4g", 0.2503, 0.6245, 0], ["Rh", "4h", 0.0003, 0.2509, 0.5], ["Ir", "2d", 0, 0.5, 0.5]], "relaxed_in": "r²SCAN", "starting_structure": "a calculated one from the Alexandria database"}, "values": {"mean_charges_e": {"Ti": 1.57, "Rh": -0.48, "Ir": -0.75}, "mean_basin_volumes_Å3": {"Ti": 8.8, "Rh": 15.4, "Ir": 17.3}}, "ground_state": {"method": "r²SCAN", "program": "our DFT code", "energy_above_hull_meV_per_atom": 0, "magnetic_order": "none"}, "run_times": {"this_property": ["Our DFT code, r²SCAN single point with Bader charges (16 atoms, 420 k-points): 21 s on 16 vCPUs (AMD EPYC)."]}}